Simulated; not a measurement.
{"step": "H in the O vacancy → the vacancy + H on a nearby anion, in a cell of charge +1", "site": "a vacancy of O", "place": "0.3 Å into the amorphous SiO₂ from interface 3, the second interface of SiO₂ with HfO₂", "stack": "La-doped HfO₂/SiO₂ on Si(001)", "series": ["the reactions of one O vacancy (at O188, a vacancy of O) in a stack of La-doped HfO₂/SiO₂ on Si(001), by the reagent"], "model": "The clean cell has 287 atoms and is 10.9 × 10.9 Å in the plane. It repeats 16 Å of Si, 6 Å of amorphous SiO₂, 11 Å of amorphous HfO₂ and 6 Å of amorphous SiO₂, with no vacuum. The cell is a periodic stack of 16 Å of Si(001), at its own r²SCAN lattice in the plane, and 11 Å of amorphous HfO₂, of about 9.0 g/cm³, with 6 Å of amorphous SiO₂ between them on each side. Two La atoms (1.7×10¹⁴ cm⁻²) lie at each interface of the SiO₂ with the HfO₂, as a dipole layer. The channel's two faces have 24 Si–O and 4 Si–H bonds, and 2 Si–Si between their own atoms. The film has just enough oxygen to close every shell. The learned potentials NEP89 and PET-MAD melted the film and cooled it over about 160 ps, with restraints that kept the faces' chosen bonds, the layers and a small dipole, and kept it from crystallising. It was chosen from several such quenches for a clean gap and a weak field in the channel, in r²SCAN. r²SCAN made and undid 24 defects in it, to let it settle, and relaxed its atoms and its period. A real interface has many local structures, and this is only one model.", "method": "Plane-wave PAW DFT in our DFT code, with waves that fade out about a cutoff of 510 eV and end at 561, the one k-point (¼, ¼, ¼) and 0.01 eV of Gaussian smearing. A model of springs sketched routes for this step, with its possible partners and the sides from which they meet. A learned potential followed those, and proposed 4 routes. The meta-GGA r²SCAN took a single point at each one's top, and relaxed the ends of the lowest 2, with all atoms free in a fixed lattice. It ran a climbing-image nudged elastic band of five inner images on 1 of them. The screened hybrid HSE06 then relaxed that route's ends and band again. The values in the double range-separated hybrid HISS are single points on HSE06's structures. A charge's periodic images are removed by this study's own solution of Komsa and Pasquarello's model for layered dielectrics. A band edge is the bulk's in the same functional, lined up by the potential in its layer. Every functional's start, top and end were solved with a search for lower electronic states. This is one step at one site of one model, and another mechanism can be lower. The energies have no vibrations, tunnelling or temperature.", "known_errors": "Against 10 measured activation energies of H₂'s reaction with dangling bonds and of the H's loss, with zero-point terms, HSE06 was 0.35 eV off on average (16% of their size). That missed our marks, but beat predicting no change between like cases. The others' mean misses were: HISS 0.36 eV (17%), r²SCAN 0.39 eV (18%). At the Si and Ge of a channel, its barriers counted from H₂ in the gas were on average 0.33 eV too low (21%), and its energies to free an H atom 0.48 eV too high (18%). Some of the measured barriers count from H₂ dissolved in the oxide, which could move that first error by 0.1 eV (6%) either way. Those are all in Si, SiGe, SiC or SiO₂, and no other material's, passivant's or step's energy was checked. In 162 cases drawn at random, a wider search from another seed found a top over 0.1 eV lower in r²SCAN for 11, by up to 1.05 eV (65% of its barrier). In 124 cases, VASP's r²SCAN barrier on the same structures differed by 0.01 eV on average (0.9%).", "conventions": "The reaction energy is the end's less the start's. Each is this route's own local minimum, with the reactants or the products side by side, and their lowest form can lie well under it. Atoms keep their numbers in the clean stack, but for added ones and the site's own H, which follow those, and z runs across the layers. Each near atom is given in one periodic image, so a bond may cross the cell's edge. An IAO charge is an atom's charge in our DFT code's intrinsic atomic orbitals. This thin cell's gap is wider than the bulk's, so it can hold a carrier on atoms that it would leave in a thick layer.", "bonds_in_HSE06": {"broken": ["Si183–H288"], "formed": ["O208–H288"]}, "barrier_eV": {"HSE06": 2.35, "HISS": 2.59, "r²SCAN": 2.37}, "reverse_barrier_eV": {"HSE06": 0.33, "HISS": 0.43, "r²SCAN": 0.27}, "reaction_energy_eV": {"HSE06": 2.02, "HISS": 2.16, "r²SCAN": 2.1}, "agreement_of_the_functionals": {"spread_of_the_barrier": "0.24 eV, or 10% of HSE06's barrier", "all_give_the_reaction_energy_one_sign": true}, "paths": {"HSE06": {"distance_along_it_angstrom": [0.0, 0.77, 1.47, 2.23, 2.91, 3.52, 4.16], "uncorrected_energy_eV": [0.0, 0.1, 0.71, 2.43, 2.25, 2.14, 2.12], "lengths_angstrom": {"La160–H288": [2.74, 2.67, 2.62, 2.5, 2.65, 2.8, 2.81], "Si183–H288": [1.5, 1.49, 1.55, 2.07, 2.54, 2.93, 3.08], "O208–H288": [2.86, 2.59, 2.05, 1.15, 0.98, 0.97, 0.98], "Hf281–H288": [3.4, 3.18, 2.83, 2.46, 2.48, 2.61, 2.64]}}, "r²SCAN": {"distance_along_it_angstrom": [0.0, 0.65, 1.49, 2.29, 2.83, 3.47, 4.06], "uncorrected_energy_eV": [0.0, 0.06, 0.73, 2.45, 2.35, 2.22, 2.2], "lengths_angstrom": {"La160–H288": [2.74, 2.69, 2.63, 2.51, 2.62, 2.79, 2.82], "Si183–H288": [1.5, 1.5, 1.55, 2.13, 2.51, 2.93, 3.07], "O208–H288": [2.86, 2.64, 2.05, 1.14, 0.99, 0.98, 0.98], "Hf281–H288": [3.37, 3.17, 2.78, 2.42, 2.45, 2.59, 2.63]}}}, "hydrogen's_vibrations_in_r²SCAN": {"moving_atoms_with_all_others_held": ["H288"], "harmonic_modes_per_cm": {"start": [805, 873, 2104], "top": ["546i", 1271, 1336], "end": [761, 869, 3384]}, "zero_point_energy_to_add_eV": {"barrier": {"H": -0.073, "D": -0.052}, "reverse_barrier": {"H": -0.149, "D": -0.106}, "reaction_energy": {"H": 0.076, "D": 0.054}}}, "rates": {"about": "Estimates as (kT/h) exp(−barrier/kT), with any zero-point term above, and with no entropy or tunnelling. They are for atoms that already lie as at that end, so the supply of a reactant isn't in them. A barrier under 0.15 eV has none, nor has a path with no top between its ends, or an end that is held or that lies over a dip. The isotope ratio is from the harmonic partition functions of the modes above. An error of 0.1 eV is a factor of 18 at 125 °C, and of 6 at 400 °C.", "forward at 125 °C": {"log10_per_second": {"HSE06": -15.9, "HISS": -18.9, "r²SCAN": -16.2}, "spread_in_decades": 3.0, "rate_over_that_with_D_for_every_moving_H": 2.1}, "forward at 400 °C": {"log10_per_second": {"HSE06": -3.9, "HISS": -5.7, "r²SCAN": -4.1}, "spread_in_decades": 1.8, "rate_over_that_with_D_for_every_moving_H": 1.7}, "reverse at 125 °C": {"log10_per_second": {"HSE06": 10.6, "HISS": 9.4}, "spread_in_decades": 1.2, "rate_over_that_with_D_for_every_moving_H": 4.0}, "reverse at 400 °C": {"log10_per_second": {"HSE06": 11.8, "HISS": 11.0}, "spread_in_decades": 0.8, "rate_over_that_with_D_for_every_moving_H": 2.4}}, "electrons_in_HSE06": {"gap of Si, eV": 1.13, "start": {"iao_charges": {"H288": -0.26, "Si183": 1.65, "Hf281": 1.53, "La160": 1.26, "O208": -0.72}}, "top": {"iao_charges": {"H288": 0.2, "Si183": 1.14, "Hf281": 1.55, "La160": 1.2, "O208": -0.73}, "localised orbitals over the valence edge of Si": [{"eV": -1.21, "spin": "both", "filling": 1.0, "largest_shares": {"Si183": 0.26, "H288": 0.23, "O208": 0.09, "O254": 0.08}}, {"eV": 2.82, "spin": "both", "filling": 0.0, "largest_shares": {"Hf156": 0.08, "Hf281": 0.08, "La160": 0.06, "H288": 0.05}}]}, "end": {"iao_charges": {"H288": 0.41, "Si183": 1.01, "Hf281": 1.52, "La160": 1.2, "O208": -0.72}, "localised orbitals over the valence edge of Si": [{"eV": -0.85, "spin": "both", "filling": 1.0, "largest_shares": {"Si183": 0.46, "O254": 0.09, "O210": 0.08}}, {"eV": 2.79, "spin": "both", "filling": 0.0, "largest_shares": {"La160": 0.1, "Hf281": 0.08, "Hf156": 0.05, "Hf279": 0.04}}]}}, "ends_in_HSE06": {"start": [{"atom": "H288", "bonds_angstrom": {"Si183": 1.496, "La160": 2.742}, "bond_angles_degrees": [156.4]}, {"atom": "Si183", "bonds_angstrom": {"H288": 1.496, "O143": 1.604, "O254": 1.621, "O210": 1.635}, "bond_angles_degrees": [103.8, 104.4, 108.0, 110.1, 110.2, 120.0]}, {"atom": "Hf281", "bonds_angstrom": {"O208": 1.925, "O132": 1.933, "O258": 2.023, "O133": 2.07, "O158": 2.132}}, {"atom": "La160", "bonds_angstrom": {"O151": 2.221, "O208": 2.421, "O264": 2.444, "O159": 2.516, "O282": 2.533, "O261": 2.626, "H288": 2.742, "O122": 2.888}}, {"atom": "O208", "bonds_angstrom": {"Hf281": 1.925, "Hf279": 2.117, "La160": 2.421}, "bond_angles_degrees": [97.3, 125.6, 132.4]}], "end": [{"atom": "H288", "bonds_angstrom": {"O208": 0.977}}, {"atom": "Si183", "bonds_angstrom": {"O143": 1.664, "O254": 1.697, "O210": 1.709}, "bond_angles_degrees": [97.8, 100.3, 113.0]}, {"atom": "Hf281", "bonds_angstrom": {"O132": 1.956, "O258": 1.986, "O133": 2.044, "O208": 2.044, "O158": 2.107}}, {"atom": "La160", "bonds_angstrom": {"O151": 2.261, "O264": 2.416, "O159": 2.499, "O282": 2.512, "O261": 2.526, "O208": 2.641}}, {"atom": "O208", "bonds_angstrom": {"H288": 0.977, "Hf281": 2.044, "Hf279": 2.175, "La160": 2.641}, "bond_angles_degrees": [89.7, 95.6, 97.1, 113.5, 117.5, 133.6]}]}, "near_atoms_in_HSE06_angstrom": {"start": {"H288": [-0.02, 1.29, 0.71], "O208": [0.39, -0.77, -1.24], "Si183": [-1.09, 1.31, 1.75], "Hf281": [-1.25, -0.22, -2.07], "La160": [2.32, 0.48, -0.47], "O254": [-1.9, -0.07, 1.53], "O122": [1.6, -2.13, 0.53], "O158": [-2.47, -1.33, -0.71], "Si162": [-2.87, -1.22, 0.87], "Hf279": [1.37, -2.62, -1.52], "O143": [-0.44, 1.28, 3.21], "O210": [-1.85, 2.74, 1.5], "O151": [3.0, -1.41, -1.42], "O258": [-2.3, 1.5, -2.16], "O133": [-0.28, 0.9, -3.52], "O278": [1.34, -1.69, -3.62], "O132": [-1.85, -1.67, -3.22], "O282": [2.79, 0.61, -2.96], "O264": [3.59, 1.11, 1.52], "O269": [1.69, 2.67, 2.87], "O157": [0.18, -4.34, -0.53], "O261": [3.2, 2.82, -1.28], "Hf252": [-3.58, -2.56, -2.17], "O159": [4.77, 0.56, -1.05], "Hf217": [-1.52, 2.6, -3.84], "O171": [-4.33, -0.62, -2.44], "Hf255": [4.47, -0.89, -2.62]}, "top, those over 0.1 Å from the start": {"H288": [0.0, 0.0, 0.0], "O208": [0.28, -0.59, -0.95], "Si183": [-0.87, 1.11, 1.51], "La160": [2.37, 0.69, -0.44], "O254": [-1.91, -0.19, 1.63], "O143": [-0.31, 1.23, 3.06], "O210": [-1.7, 2.59, 1.32], "O151": [2.94, -1.29, -1.36], "O133": [-0.29, 0.99, -3.45], "O278": [1.21, -1.55, -3.47]}, "end, those over 0.1 Å from the start": {"H288": [0.2, -1.2, -0.04], "O208": [0.25, -0.98, -1.0], "Si183": [-0.98, 1.23, 1.43], "Hf281": [-1.36, -0.05, -1.84], "La160": [2.27, 0.65, -0.5], "O254": [-1.98, -0.13, 1.65], "O122": [1.55, -2.23, 0.55], "O158": [-2.56, -1.28, -0.63], "Si162": [-2.95, -1.22, 0.98], "Hf279": [1.44, -2.72, -1.54], "O143": [-0.34, 1.28, 2.96], "O151": [2.93, -1.34, -1.37], "O258": [-2.44, 1.59, -2.15], "O133": [-0.23, 1.0, -3.19], "O278": [1.3, -1.63, -3.51], "O132": [-1.91, -1.44, -3.11], "O269": [1.71, 2.8, 2.87]}}, "run_times": ["r²SCAN relaxation in our DFT code (287 atoms): 182 s on 16 vCPUs (AMD EPYC).", "r²SCAN single point with a search for lower states in our DFT code, 4 runs (287 atoms): 214 to 725 s each on 32 vCPUs (AMD EPYC, AMD EPYC 9755, Intel Xeon).", "sketches of the reaction's routes from a model of springs: 5 s on 2 vCPUs (AMD EPYC).", "searches for saddles and their ends with a learned potential, and not DFT (287 atoms): 27 s on one shared H100.", "r²SCAN single point in our DFT code, 4 runs (287 atoms): 67 to 219 s each on 16 vCPUs (AMD EPYC, AMD EPYC 9755, Intel Xeon).", "r²SCAN relaxation of a reaction's end in our DFT code, 4 runs (287 atoms): 364 to 630 s each on 16 vCPUs (AMD EPYC 9755, Intel Xeon).", "r²SCAN elastic band in our DFT code (287 atoms): 1,899 s on 32 vCPUs (AMD EPYC 9755).", "HSE06 relaxation in our DFT code (287 atoms): 473 s on 32 vCPUs (AMD EPYC).", "HSE06 single point with a search for lower states in our DFT code (287 atoms): 79 s on one H200.", "HSE06 relaxation of a reaction's end in our DFT code, 2 runs (287 atoms): 24 to 26 s each on one H100.", "HSE06 elastic band in our DFT code (287 atoms): 145 s on one H100.", "HSE06 single point with a search for lower states in our DFT code, 3 runs (287 atoms): 75 to 81 s each on one H100.", "HISS single point with a search for lower states in our DFT code, 3 runs (287 atoms): 103 to 126 s each on one H100.", "HISS single point with a search for lower states in our DFT code (287 atoms): 97 s on one H200.", "r²SCAN displacements of hydrogen in our DFT code, 3 runs (287 atoms): 511 to 791 s each on 16 vCPUs (Intel Xeon, Intel Xeon 6975P-C)."]}